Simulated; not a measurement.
{"formula": "Ca2ZrTiO6", "space_group": "P2_1/c", "property": "band gap under pressure", "method": {"name": "r²SCAN, from cells of slightly less and more volume with the shape and atoms relaxed, at 0 K", "program": "dft", "known_error": "In our tests of r²SCAN on nine mostly stiff crystals without moments, the gap's dE/d ln V was on average 1.0 eV from the measured one and its dE/dP 7 meV per GPa, though a soft crystal's error per GPa can be many times that."}, "notes": ["The remaining notes are on the crystal's structure and ground state.", "In a wide-gap oxide of Ti, V, Nb, Ta, Mo or W, the gap in r²SCAN is typically 0 to 15% below the measured edge of absorption, by our tests."], "structure": {"cell": {"a": 5.47, "b": 5.62, "c": 9.523, "beta": 124.81}, "sites": [["Ca", "4e", 0.2623, 0.0491, 0.7501], ["Zr", "2a", 0, 0, 0], ["Ti", "2d", 0.5, 0, 0.5], ["O", "4e", 0.1645, 0.0303, 0.2582], ["O", "4e", 0.2601, 0.6975, 0.0487], ["O", "4e", 0.3556, 0.2119, 0.0503]], "relaxed_in": "r²SCAN", "starting_structure": "a calculated one from the Alexandria database"}, "values": {"gap_slope_with_pressure_meV_per_GPa": 13.3, "gap_slope_with_log_volume_eV": -2.34, "least_direct_gap_slope_with_log_volume_eV": -2.34, "hydrostatic_bulk_modulus_GPa": 176}, "ground_state": {"method": "r²SCAN", "program": "dft", "energy_above_hull_meV_per_atom": 13, "band_gap_eV": 3.44, "magnetic_order": "none"}, "notes_on_the_results": {"notes": ["With 2% less and more volume (steps of 0.02 in ln V), and the shape and atoms relaxed, the pressure changes by +3.66 and −3.37 GPa, which is a bulk modulus of 176 GPa. Each 1% of volume changes a by 0.35%, b by 0.30% and c by 0.35%, and the angles too.", "The r²SCAN gap changes by +46 meV when squeezed and by −48 meV when stretched, so dE/d ln V is −2.34 eV and dE/dP is 13.3 meV per GPa.", "The gap stays direct, so the least direct gap has nearly the same slope."]}, "run_times": {"this_property": ["r²SCAN relaxation in a fixed cell, 7 runs (20 atoms, 160 k-points): from 12 s (1 step) to 20 s (4 steps) on 16 vCPUs (AMD EPYC), summing to 1.8 min.", "r²SCAN single point with band energies, 3 runs (20 atoms, 36 k-points): from 10 s to 11 s (both of those: bands at 46 k-points) on 16 vCPUs (AMD EPYC), summing to 31 s.", "Together these used 37 vCPU-minutes."]}}